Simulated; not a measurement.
{"material": "amorphous SiO₂/largely crystalline HfO₂ with an oxide layer of Hg", "family": "dipole layers between amorphous silica and largely crystalline hafnia", "design": {"dopant": "Hg", "codopant": null, "share": 50}, "added_cations_1e14_per_cm2": {"Hg": 7.26}, "method": "Learned potentials made this structure. NEP89 quenched the two films, and PET-MAD relaxed them, and then, with every mass set to 25 u, melted the middle of the stack at 5000 K, held it at 3200 K for 4.5 ps, cooled it to 1400 K in 9 ps and then to 100 K, and relaxed it. r²SCAN at 500 eV (PAW, Γ point, dipole correction) then relaxed it for up to 12 steps, towards 0.12 eV/Å. Atoms tagged 0 stayed where the potentials put them, and those tagged 2 moved as one body. The undoped stacks' and crystalline oxides' values were calculated beforehand in the DFT code, with the same PAW files. A threshold shift is the vacuum step of a blank, which is the same stack with a layer of HfO₂, less this stack's.", "check_against_measurements": "This method missed its check: for six elements, differences between mean shifts were 0.32 V off, where 0.25 was allowed and predicting no change gives 0.44. That supports a large change's direction, and not its size. The other quantities are unchecked. No measured shift was compared for Hg.", "limits": "There is no silicon channel, gate metal or fixed charge, and the layer was put at the interface by hand. The potentials have no explicit long-range electrostatics. PET-MAD's energies favour large dipoles more than r²SCAN's do, so it probably exaggerates differences between layers. The slab's free faces can set its gap. The melt's height is fixed by an assumed volume for each oxide, which the added thickness mostly repeats.", "note": "This is one small glass. Its step scatters from glass to glass by 0.6 to 1.2 V, depending on the layer, so only the mean of many is a prediction. A state's shares are as the DFT code divides it among the atoms, and another division would give other shares.", "zero_of_the_shifts": "The blank only adds HfO₂ to HfO₂, which should shift nothing, yet its vacuum step lies 0.26 ± 0.05 V from that of the stack with no layer, for an unknown cause. So the zero of these shifts is unsure by about that much, and those from the blank were mostly more negative than the measured ones.", "r2SCAN": {"vacuum_step_hafnia_less_silica_eV": -0.848, "slab_gap_eV": 2.945, "highest_filled_state_shares": {"O": 0.91, "Si": 0.01, "Hf": 0.03, "Hg": 0.05}, "lowest_empty_state_shares": {"O": 0.37, "Si": 0.02, "Hf": 0.02, "Hg": 0.59}, "threshold_shift_V": -0.672, "largest_force_left_eV_per_angstrom": 0.104, "dopants": {"Hg": {"effective_coordination_number": 1.98, "oxygen_bond_angstrom": 2.066, "share_of_its_oxygens_on_Si": 0.93, "share_of_its_oxygens_on_Hf": 0.2}}, "Si_O_Si_bridges": 38, "oxygens_on_one_Si": 20, "O_O_bonds": 1}, "structure_from_the_learned_potentials": {"cell_angstrom": [10.5, 10.5, 29.0], "elements": "O Si O Si O O O Si O O Si Si O O Si Si O Si O Si O O O O O O Si O O Si Si O Si O O O O O O O O O Si O Si Si Si Si O O O O O O O O Si Si O O O O Si Si O O Si O O O O Si O O Hf O Hf O O O O O O O Hf Hf O Hf O O O O O O O O O O O Hf O Hf O O O Hf Hf O Hf O Hf O O O O Hf O O O O O Hf Hf Hf O Hf O Hf O O O O O Hf Hf O Hf Hf Hf O Hf O Hf O Hg Hg O O O Hg O O Hg O Hg O Hg Hg Hg O", "tags": "1001101011100111000101100011100111001000000110010111100010001011001111101211211111111112221221112222222121112221222121212221111122212112222111221111111111111111", "positions_angstrom": [[7.344, 10.306, 10.476], [8.084, 5.656, 6.483], [2.458, 1.23, 7.679], [2.394, 0.43, 11.335], [4.142, 6.139, 9.793], [4.621, 7.228, 5.388], [2.424, 3.153, 9.717], [8.967, 0.831, 7.067], [4.314, 6.583, 12.425], [6.164, 8.035, 10.362], [2.674, 3.34, 11.307], [7.81, 8.662, 6.685], [7.625, 8.585, 8.318], [6.296, 5.502, 11.112], [4.642, 5.577, 11.225], [6.661, 9.272, 9.43], [8.011, 5.58, 8.111], [2.859, 3.557, 5.65], [8.404, 7.239, 6.156], [7.077, 6.922, 11.134], [5.014, 1.647, 7.126], [7.405, 7.412, 12.627], [9.8, 9.774, 10.748], [6.356, 9.006, 6.053], [0.539, 3.223, 7.848], [4.599, 8.04, 7.851], [8.582, 0.078, 11.466], [9.245, 4.351, 10.073], [4.067, 4.112, 11.524], [5.016, 5.669, 5.802], [3.93, 6.607, 8.278], [6.77, 4.813, 18.204], [1.245, 7.375, 9.119], [1.423, 4.104, 12.018], [9.648, 1.973, 6.119], [4.716, 5.544, 7.38], [1.269, 0.79, 10.176], [10.43, 6.488, 8.835], [6.643, 5.344, 5.718], [5.637, 10.237, 8.641], [2.336, 6.854, 8.036], [2.965, 3.714, 7.262], [6.07, 1.26, 8.273], [8.767, 1.66, 11.669], [3.141, 8.074, 15.804], [10.417, 3.417, 6.329], [4.815, 8.59, 6.322], [8.366, 8.38, 13.528], [9.85, 0.458, 8.362], [8.502, 6.822, 10.42], [0.148, 1.338, 15.508], [1.674, 9.974, 12.455], [1.743, 7.105, 10.639], [3.967, 4.629, 5.055], [7.546, 1.38, 7.626], [0.984, 8.976, 8.927], [9.928, 1.408, 16.909], [3.644, 0.997, 6.537], [3.87, 9.921, 6.107], [9.304, 4.615, 6.098], [2.798, 1.863, 11.98], [1.226, 3.705, 5.346], [9.088, 5.773, 9.326], [3.204, 4.979, 16.501], [8.76, 9.914, 6.28], [3.258, 1.998, 5.29], [0.228, 10.254, 9.499], [3.057, 5.103, 18.168], [5.897, 2.256, 9.522], [3.089, 6.408, 15.77], [3.648, 10.15, 10.736], [2.073, 2.758, 8.214], [4.575, 4.16, 16.47], [3.184, 9.086, 22.123], [8.328, 3.654, 18.524], [8.516, 10.426, 20.084], [1.432, 7.972, 22.408], [1.408, 2.437, 20.309], [3.145, 7.646, 18.453], [6.565, 2.305, 18.36], [10.201, 7.778, 18.346], [4.925, 5.106, 19.925], [4.929, 2.409, 20.294], [3.222, 2.517, 18.395], [3.186, 1.073, 19.797], [3.191, 6.304, 19.893], [4.9, 10.418, 20.074], [10.183, 0.059, 23.511], [8.432, 4.156, 23.937], [4.93, 4.156, 23.945], [1.421, 7.663, 20.273], [8.434, 1.35, 23.886], [1.435, 9.41, 23.935], [6.689, 9.91, 18.346], [1.442, 5.141, 20.074], [1.266, 10.343, 19.86], [10.182, 9.086, 22.122], [8.431, 9.408, 23.937], [4.932, 6.599, 23.888], [3.184, 5.306, 23.513], [10.18, 1.309, 21.927], [3.184, 0.055, 23.514], [1.429, 6.6, 23.88], [8.54, 2.464, 20.156], [1.428, 1.352, 23.884], [10.224, 1.058, 19.879], [10.188, 6.272, 19.799], [9.692, 10.47, 17.712], [6.683, 0.057, 23.514], [3.185, 3.836, 22.123], [8.431, 2.72, 22.411], [6.205, 7.302, 18.13], [6.678, 3.837, 22.124], [3.184, 1.309, 21.931], [4.933, 9.407, 23.941], [1.513, 3.71, 18.608], [6.677, 6.56, 21.932], [10.172, 4.696, 18.297], [6.68, 9.088, 22.121], [3.494, 8.582, 14.28], [10.182, 6.558, 21.927], [8.431, 7.972, 22.411], [6.681, 5.305, 23.515], [1.55, 8.847, 18.429], [4.951, 7.671, 20.266], [8.492, 9.001, 18.623], [8.338, 7.727, 20.237], [4.832, 8.97, 18.554], [1.435, 4.158, 23.937], [3.184, 6.559, 21.93], [4.936, 1.35, 23.89], [3.168, 10.192, 18.298], [8.434, 6.597, 23.881], [5.02, 3.634, 18.447], [6.687, 6.207, 19.813], [10.184, 3.834, 22.122], [4.932, 7.969, 22.412], [1.434, 2.72, 22.41], [10.183, 5.306, 23.51], [1.828, 4.069, 16.313], [6.624, 0.959, 19.828], [7.558, 7.367, 17.638], [4.932, 2.719, 22.414], [6.681, 1.311, 21.93], [10.339, 2.893, 11.87], [7.526, 3.297, 9.898], [4.485, 8.606, 16.575], [8.354, 9.879, 12.913], [8.756, 2.505, 16.873], [8.376, 6.267, 15.772], [0.36, 2.045, 18.123], [8.452, 5.19, 20.063], [0.542, 7.426, 12.183], [1.748, 8.66, 16.382], [5.556, 8.489, 14.488], [9.854, 7.799, 13.738], [3.84, 8.409, 11.707], [10.462, 4.811, 15.659], [0.983, 0.223, 14.14], [7.58, 8.363, 14.954]]}, "structure_after_r2SCAN": {"cell_angstrom": [10.5, 10.5, 29.0], "elements": "O Si O Si O O O Si O O Si Si O O Si Si O Si O Si O O O O O O Si O O Si Si O Si O O O O O O O O O Si O Si Si Si Si O O O O O O O O Si Si O O O O Si Si O O Si O O O O Si O O Hf O Hf O O O O O O O Hf Hf O Hf O O O O O O O O O O O Hf O Hf O O O Hf Hf O Hf O Hf O O O O Hf O O O O O Hf Hf Hf O Hf O Hf O O O O O Hf Hf O Hf Hf Hf O Hf O Hf O Hg Hg O O O Hg O O Hg O Hg O Hg Hg Hg O", "tags": "1001101011100111000101100011100111001000000110010111100010001011001111101211211111111112221221112222222121112221222121212221111122212112222111221111111111111111", "positions_angstrom": [[7.34, 10.313, 10.477], [8.084, 5.656, 6.483], [2.458, 1.23, 7.679], [2.252, 0.479, 11.589], [4.13, 6.175, 9.808], [4.621, 7.228, 5.388], [2.402, 3.111, 9.726], [8.967, 0.831, 7.067], [4.16, 6.53, 12.507], [6.13, 8.059, 10.371], [2.617, 3.387, 11.311], [7.81, 8.662, 6.685], [7.625, 8.585, 8.318], [6.234, 5.566, 11.198], [4.582, 5.609, 11.261], [6.66, 9.276, 9.436], [8.011, 5.58, 8.111], [2.859, 3.557, 5.65], [8.404, 7.239, 6.156], [7.039, 6.97, 11.181], [5.014, 1.647, 7.126], [7.331, 7.495, 12.667], [9.77, 9.746, 10.739], [6.356, 9.006, 6.053], [0.539, 3.223, 7.848], [4.599, 8.04, 7.851], [8.577, 0.084, 11.471], [9.219, 4.374, 10.079], [4.03, 4.124, 11.502], [5.016, 5.669, 5.802], [3.93, 6.607, 8.278], [6.812, 5.123, 18.805], [1.245, 7.38, 9.129], [1.356, 4.202, 11.936], [9.648, 1.973, 6.119], [4.716, 5.544, 7.38], [1.262, 0.728, 10.279], [10.43, 6.488, 8.835], [6.643, 5.344, 5.718], [5.637, 10.237, 8.641], [2.336, 6.854, 8.036], [2.965, 3.714, 7.262], [6.07, 1.26, 8.273], [8.777, 1.67, 11.608], [3.218, 8.334, 16.392], [10.417, 3.417, 6.329], [4.815, 8.59, 6.322], [8.305, 8.435, 13.576], [9.85, 0.458, 8.362], [8.459, 6.827, 10.446], [0.204, 1.406, 16.093], [1.427, 10.191, 12.764], [1.712, 7.161, 10.667], [3.967, 4.629, 5.055], [7.546, 1.38, 7.626], [0.984, 8.976, 8.927], [10.0, 1.646, 17.494], [3.644, 0.997, 6.537], [3.87, 9.921, 6.107], [9.304, 4.615, 6.098], [2.675, 1.963, 12.082], [1.226, 3.705, 5.346], [9.071, 5.803, 9.34], [3.251, 5.24, 17.116], [8.76, 9.914, 6.28], [3.258, 1.998, 5.29], [0.223, 10.246, 9.517], [3.088, 5.374, 18.776], [5.894, 2.25, 9.525], [3.177, 6.666, 16.379], [3.56, 10.174, 11.152], [2.073, 2.758, 8.214], [4.612, 4.404, 17.086], [3.23, 9.319, 22.743], [8.357, 3.924, 19.113], [8.557, 10.656, 20.732], [1.478, 8.204, 23.028], [1.432, 2.689, 20.918], [3.216, 7.92, 19.059], [6.625, 2.606, 18.976], [10.252, 8.064, 18.976], [4.953, 5.353, 20.547], [4.982, 2.657, 20.903], [3.269, 2.794, 19.034], [3.226, 1.323, 20.412], [3.23, 6.572, 20.504], [4.942, 10.671, 20.687], [10.229, 0.292, 24.131], [8.477, 4.389, 24.557], [4.976, 4.388, 24.565], [1.481, 7.912, 20.879], [8.48, 1.583, 24.506], [1.48, 9.643, 24.555], [6.73, 10.26, 18.957], [1.483, 5.397, 20.694], [1.31, 10.596, 20.465], [10.228, 9.319, 22.742], [8.477, 9.641, 24.557], [4.978, 6.832, 24.508], [3.23, 5.539, 24.133], [10.225, 1.542, 22.547], [3.23, 0.288, 24.134], [1.475, 6.833, 24.5], [8.601, 2.713, 20.74], [1.474, 1.584, 24.504], [10.255, 1.303, 20.479], [10.226, 6.531, 20.412], [9.693, 10.754, 18.359], [6.728, 0.29, 24.134], [3.231, 4.069, 22.742], [8.477, 2.953, 23.031], [6.416, 7.699, 18.83], [6.724, 4.07, 22.744], [3.23, 1.542, 22.551], [4.979, 9.64, 24.561], [1.55, 3.966, 19.23], [6.723, 6.793, 22.552], [10.215, 4.971, 18.903], [6.726, 9.321, 22.741], [3.517, 8.787, 14.821], [10.228, 6.791, 22.547], [8.477, 8.204, 23.031], [6.727, 5.538, 24.135], [1.607, 9.101, 19.038], [5.016, 7.916, 20.859], [8.504, 9.26, 19.236], [8.389, 7.936, 20.816], [4.898, 9.248, 19.144], [1.481, 4.391, 24.557], [3.23, 6.792, 22.55], [4.982, 1.583, 24.51], [3.222, 10.46, 18.903], [8.48, 6.83, 24.501], [5.062, 3.906, 19.067], [6.722, 6.441, 20.459], [10.229, 4.067, 22.742], [4.978, 8.202, 23.032], [1.48, 2.953, 23.03], [10.229, 5.539, 24.13], [1.864, 4.353, 16.923], [6.672, 1.228, 20.442], [7.555, 7.859, 17.955], [4.977, 2.952, 23.034], [6.727, 1.544, 22.55], [10.315, 2.931, 11.816], [7.499, 3.325, 9.894], [4.578, 8.876, 17.128], [8.343, 9.926, 12.93], [8.859, 2.78, 17.451], [8.426, 6.605, 16.246], [0.453, 2.277, 18.694], [8.487, 5.421, 20.676], [0.464, 7.516, 12.182], [1.826, 8.908, 16.985], [5.556, 8.732, 14.922], [9.781, 7.813, 13.763], [3.807, 8.409, 11.985], [10.524, 5.163, 16.302], [0.897, 0.412, 14.545], [7.587, 8.495, 15.038]]}, "run_times": ["melt and quench of 2 cells with the learned potential PET-MAD, 64 runs (160 atoms): 2,447 to 7,797 s each on 4 vCPUs (AMD EPYC, Intel Xeon).", "r²SCAN relaxation, 121 runs (160 atoms): 114 to 1,939 s each on 16 vCPUs (AMD EPYC, Intel Xeon).", "HSE06 single point, 3 runs (160 atoms): 553 to 1,151 s each on 16 vCPUs (AMD EPYC, Intel Xeon)."]}